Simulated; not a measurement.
{"material": "amorphous Zr₀.₈Ti₀.₂O₂ on GaN", "family": "amorphous insulators on GaN and silicon carbide", "design": {"channel": "GaN", "host": "Zr", "guest": "Ti", "share": 0.2, "nitrogen": 0}, "what": "one periodic stack of amorphous Zr₀.₈Ti₀.₂O₂ and GaN(0001), with two interfaces", "formula": "Ga120Ti7Zr28H18N120O79", "method": "Quenched from the melt with the learned potential PET-MAD, and partly relaxed in r²SCAN with the channel's inner planes held. The barriers use this stack's line-up, HSE06 edges for the channel, and dielectric-dependent PBE0 edges for the vibrating glass. The channel is two mirrored halves, whose backs are capped with hydrogen and face each other across a gap.", "check_against_measurements": {"summary": "Barriers for holes were compared with 18 photoemission values from three groups, mostly of simple oxides on GaN. A change of insulator within one group's values was 0.63 eV off, against 1.03 eV for predicting no change, but among the metal oxides alone it was hardly better than predicting no change. Barriers for electrons failed the same check (1.6 eV off, no better than no change), and oxynitrides, the interface's own dipole and the other properties are unchecked.", "properties": {"barrier for holes": {"bar": "missed, with an error in a change of 0.63 eV, where 0.5 was allowed and predicting no change gives 1.03", "least_change_taken_as_resolved": "0.65 eV"}}, "failed": {"barrier for electrons": "an error in a change of 1.63 eV, against a bar of 0.50 and 1.60 for predicting no change"}}, "known_limit": "Against 12 measured cases on GaN and SiC, ten of this method's conduction edges were within about 0.8 eV, as often high as low. MgO's was about 3 eV too low, and that of an oxide of Al and Ti 1.5 eV too high. So a change in the barrier for electrons between insulators was no better than predicting none.", "caveats": ["By our own rule, a cell is partly crystallised if its cations' strongest Bragg peak is over half a perfect crystal's. Glassy ones have 0.15 to 0.4 of it, and some lie between.", "The hybrid's gaps of these glasses can miss those of real films by about 2 eV either way. Silica's is 9.9 eV against a measured 8.9 (Afanas'ev and Stesmans, 2000), and MgO's barriers on GaN are 2.3 eV for holes and 0.1 for electrons, against a measured 1.2 and 2.8 (Supardan and colleagues, 2019)."], "against_photoemission": "This very pair wasn't compared. In the check's ZrO₂ on GaN, the insulator's conduction edge over the channel's valence edge is 0.32 eV below one group's measured value, and the barrier for holes is 0.75 eV above one group's measured value. This design may miss by another amount.", "quench_ps": 13.8, "partly_crystallised": false, "strongest_bragg_peak_of_the_cations": 0.309, "barriers_ev": {"electrons": 1.106, "holes": 1.018}, "r2scan_gap_at_one_k_point_ev": 2.428, "largest_force_left_ev_angstrom": 0.046, "structure_from_learned_potential": {"lattice_angstrom": [[9.567, 5.524, 0.0], [-9.567, 5.524, 0.0], [0.0, 0.0, 44.604]], "sites_fractional": [["Ga", 0.9939, 0.495, 0.6295], ["Ga", 0.1658, 0.8249, 0.6304], ["Ga", 0.997, 0.9948, 0.6284], ["Ga", 0.1674, 0.3302, 0.6286], ["Ga", 0.3268, 0.6569, 0.6306], ["Ga", 0.3325, 0.1552, 0.6287], ["Ga", 0.4984, 0.498, 0.628], ["Ga", 0.6655, 0.8312, 0.6288], ["Ga", 0.4979, 0.9921, 0.6287], ["Ga", 0.6641, 0.328, 0.6287], ["Ga", 0.8313, 0.6623, 0.6272], ["Ga", 0.8303, 0.1624, 0.6299], ["N", 0.163, 0.6592, 0.615], ["N", 0.331, 0.9899, 0.6142], ["N", 0.1663, 0.161, 0.6151], ["N", 0.3309, 0.4962, 0.614], ["N", 0.4947, 0.8231, 0.6154], ["N", 0.4955, 0.3277, 0.6154], ["N", 0.6658, 0.6649, 0.6142], ["N", 0.8329, 0.9979, 0.6143], ["N", 0.6632, 0.1609, 0.6146], ["N", 0.8304, 0.4957, 0.6138], ["N", 0.0017, 0.8295, 0.6152], ["N", 0.9984, 0.3297, 0.6161], ["Ga", 0.1665, 0.6658, 0.5713], ["Ga", 0.333, 0.9983, 0.5707], ["Ga", 0.1668, 0.166, 0.571], ["Ga", 0.3329, 0.5001, 0.5707], ["Ga", 0.4989, 0.8314, 0.5712], ["Ga", 0.4994, 0.3326, 0.5711], ["Ga", 0.6665, 0.6668, 0.5706], ["Ga", 0.8333, 0.0001, 0.5708], ["Ga", 0.6663, 0.1659, 0.571], ["Ga", 0.8333, 0.4994, 0.5705], ["Ga", 0.001, 0.8331, 0.571], ["Ga", 0.9997, 0.333, 0.5715], ["N", 0.0, 0.5, 0.5565], ["N", 0.1667, 0.8333, 0.5565], ["N", 0.0, 0.0, 0.5565], ["N", 0.1667, 0.3333, 0.5565], ["N", 0.3333, 0.6667, 0.5565], ["N", 0.3333, 0.1667, 0.5565], ["N", 0.5, 0.5, 0.5565], ["N", 0.6667, 0.8333, 0.5565], ["N", 0.5, 0.0, 0.5565], ["N", 0.6667, 0.3333, 0.5565], ["N", 0.8333, 0.6667, 0.5565], ["N", 0.8333, 0.1667, 0.5565], ["Ga", 0.0, 0.5, 0.5126], ["Ga", 0.1667, 0.8333, 0.5126], ["Ga", 0.0, 0.0, 0.5126], ["Ga", 0.1667, 0.3333, 0.5126], ["Ga", 0.3333, 0.6667, 0.5126], ["Ga", 0.3333, 0.1667, 0.5126], ["Ga", 0.5, 0.5, 0.5126], ["Ga", 0.6667, 0.8333, 0.5126], ["Ga", 0.5, 0.0, 0.5126], ["Ga", 0.6667, 0.3333, 0.5126], ["Ga", 0.8333, 0.6667, 0.5126], ["Ga", 0.8333, 0.1667, 0.5126], ["N", 0.1667, 0.6667, 0.4982], ["N", 0.3333, 1.0, 0.4982], ["N", 0.1667, 0.1667, 0.4982], ["N", 0.3333, 0.5, 0.4982], ["N", 0.5, 0.8333, 0.4982], ["N", 0.5, 0.3333, 0.4982], ["N", 0.6667, 0.6667, 0.4982], ["N", 0.8333, 1.0, 0.4982], ["N", 0.6667, 0.1667, 0.4982], ["N", 0.8333, 0.5, 0.4982], ["N", 0.0, 0.8333, 0.4982], ["N", 1.0, 0.3333, 0.4982], ["Ga", 0.1667, 0.6667, 0.4544], ["Ga", 0.3333, 1.0, 0.4544], ["Ga", 0.1667, 0.1667, 0.4544], ["Ga", 0.3333, 0.5, 0.4544], ["Ga", 0.5, 0.8333, 0.4544], ["Ga", 0.5, 0.3333, 0.4544], ["Ga", 0.6667, 0.6667, 0.4544], ["Ga", 0.8333, 1.0, 0.4544], ["Ga", 0.6667, 0.1667, 0.4544], ["Ga", 0.8333, 0.5, 0.4544], ["Ga", 0.0, 0.8333, 0.4544], ["Ga", 1.0, 0.3333, 0.4544], ["N", 0.0, 0.5, 0.44], ["N", 0.1667, 0.8333, 0.44], ["N", 0.0, 0.0, 0.44], ["N", 0.1667, 0.3333, 0.44], ["N", 0.3333, 0.6667, 0.44], ["N", 0.3333, 0.1667, 0.44], ["N", 0.5, 0.5, 0.44], ["N", 0.6667, 0.8333, 0.44], ["N", 0.5, 0.0, 0.44], ["N", 0.6667, 0.3333, 0.44], ["N", 0.8333, 0.6667, 0.44], ["N", 0.8333, 0.1667, 0.44], ["Ga", 0.0, 0.5, 0.3961], ["Ga", 0.1667, 0.8333, 0.3961], ["Ga", 0.0, 0.0, 0.3961], ["Ga", 0.1667, 0.3333, 0.3961], ["Ga", 0.3333, 0.6667, 0.3961], ["Ga", 0.3333, 0.1667, 0.3961], ["Ga", 0.5, 0.5, 0.3961], ["Ga", 0.6667, 0.8333, 0.3961], ["Ga", 0.5, 0.0, 0.3961], ["Ga", 0.6667, 0.3333, 0.3961], ["Ga", 0.8333, 0.6667, 0.3961], ["Ga", 0.8333, 0.1667, 0.3961], ["N", 0.1667, 0.6667, 0.3818], ["N", 0.3333, 1.0, 0.3818], ["N", 0.1667, 0.1667, 0.3818], ["N", 0.3333, 0.5, 0.3818], ["N", 0.5, 0.8333, 0.3818], ["N", 0.5, 0.3333, 0.3818], ["N", 0.6667, 0.6667, 0.3818], ["N", 0.8333, 1.0, 0.3818], ["N", 0.6667, 0.1667, 0.3818], ["N", 0.8333, 0.5, 0.3818], ["N", 0.0, 0.8333, 0.3818], ["N", 1.0, 0.3333, 0.3818], ["H", 0.3333, 1.0, 0.3589], ["H", 0.1667, 0.1667, 0.3589], ["H", 0.3333, 0.5, 0.3589], ["H", 0.5, 0.8333, 0.3589], ["H", 0.6667, 0.6667, 0.3589], ["H", 0.6667, 0.1667, 0.3589], ["H", 0.8333, 0.5, 0.3589], ["H", 0.0, 0.8333, 0.3589], ["H", 1.0, 0.3333, 0.3589], ["Ga", 0.0046, 0.5073, 0.0007], ["Ga", 0.1651, 0.8362, 0.9997], ["Ga", 0.0015, 0.0039, 0.0017], ["Ga", 0.1671, 0.3359, 0.0012], ["Ga", 0.3327, 0.6732, 0.9978], ["Ga", 0.3346, 0.172, 0.0008], ["Ga", 0.5038, 0.5026, 0.9987], ["Ga", 0.6631, 0.8337, 0.9999], ["Ga", 0.5034, 0.0047, 0.9999], ["Ga", 0.6673, 0.3346, 0.0004], ["Ga", 0.8343, 0.6737, 0.0011], ["Ga", 0.8324, 0.1694, 0.0008], ["N", 0.1693, 0.6727, 0.0146], ["N", 0.3334, 0.0032, 0.013], ["N", 0.1683, 0.1707, 0.0154], ["N", 0.3365, 0.5061, 0.0121], ["N", 0.4981, 0.835, 0.0145], ["N", 0.5015, 0.3371, 0.0149], ["N", 0.6654, 0.6684, 0.0148], ["N", 0.8315, 0.0007, 0.0138], ["N", 0.6675, 0.1702, 0.0152], ["N", 0.8349, 0.5046, 0.0132], ["N", 0.0015, 0.8371, 0.0156], ["N", 0.0012, 0.3383, 0.015], ["Ga", 0.1677, 0.6677, 0.0581], ["Ga", 0.3334, 0.0002, 0.0576], ["Ga", 0.1672, 0.1673, 0.0587], ["Ga", 0.3346, 0.5017, 0.0572], ["Ga", 0.4994, 0.8331, 0.0579], ["Ga", 0.5003, 0.3342, 0.0583], ["Ga", 0.6661, 0.6667, 0.0582], ["Ga", 0.8327, 0.9997, 0.058], ["Ga", 0.6666, 0.1669, 0.0585], ["Ga", 0.8336, 0.5005, 0.0579], ["Ga", 0.0006, 0.8337, 0.0587], ["Ga", 0.0002, 0.334, 0.0584], ["N", 0.0, 0.5, 0.0726], ["N", 0.1667, 0.8333, 0.0726], ["N", 0.0, 0.0, 0.0726], ["N", 0.1667, 0.3333, 0.0726], ["N", 0.3333, 0.6667, 0.0726], ["N", 0.3333, 0.1667, 0.0726], ["N", 0.5, 0.5, 0.0726], ["N", 0.6667, 0.8333, 0.0726], ["N", 0.5, 0.0, 0.0726], ["N", 0.6667, 0.3333, 0.0726], ["N", 0.8333, 0.6667, 0.0726], ["N", 0.8333, 0.1667, 0.0726], ["Ga", 0.0, 0.5, 0.1165], ["Ga", 0.1667, 0.8333, 0.1165], ["Ga", 0.0, 0.0, 0.1165], ["Ga", 0.1667, 0.3333, 0.1165], ["Ga", 0.3333, 0.6667, 0.1165], ["Ga", 0.3333, 0.1667, 0.1165], ["Ga", 0.5, 0.5, 0.1165], ["Ga", 0.6667, 0.8333, 0.1165], ["Ga", 0.5, 0.0, 0.1165], ["Ga", 0.6667, 0.3333, 0.1165], ["Ga", 0.8333, 0.6667, 0.1165], ["Ga", 0.8333, 0.1667, 0.1165], ["N", 0.1667, 0.6667, 0.1308], ["N", 0.3333, 1.0, 0.1308], ["N", 0.1667, 0.1667, 0.1308], ["N", 0.3333, 0.5, 0.1308], ["N", 0.5, 0.8333, 0.1308], ["N", 0.5, 0.3333, 0.1308], ["N", 0.6667, 0.6667, 0.1308], ["N", 0.8333, 1.0, 0.1308], ["N", 0.6667, 0.1667, 0.1308], ["N", 0.8333, 0.5, 0.1308], ["N", 0.0, 0.8333, 0.1308], ["N", 1.0, 0.3333, 0.1308], ["Ga", 0.1667, 0.6667, 0.1747], ["Ga", 0.3333, 1.0, 0.1747], ["Ga", 0.1667, 0.1667, 0.1747], ["Ga", 0.3333, 0.5, 0.1747], ["Ga", 0.5, 0.8333, 0.1747], ["Ga", 0.5, 0.3333, 0.1747], ["Ga", 0.6667, 0.6667, 0.1747], ["Ga", 0.8333, 1.0, 0.1747], ["Ga", 0.6667, 0.1667, 0.1747], ["Ga", 0.8333, 0.5, 0.1747], ["Ga", 0.0, 0.8333, 0.1747], ["Ga", 1.0, 0.3333, 0.1747], ["N", 0.0, 0.5, 0.189], ["N", 0.1667, 0.8333, 0.189], ["N", 0.0, 0.0, 0.189], ["N", 0.1667, 0.3333, 0.189], ["N", 0.3333, 0.6667, 0.189], ["N", 0.3333, 0.1667, 0.189], ["N", 0.5, 0.5, 0.189], ["N", 0.6667, 0.8333, 0.189], ["N", 0.5, 0.0, 0.189], ["N", 0.6667, 0.3333, 0.189], ["N", 0.8333, 0.6667, 0.189], ["N", 0.8333, 0.1667, 0.189], ["Ga", 0.0, 0.5, 0.2329], ["Ga", 0.1667, 0.8333, 0.2329], ["Ga", 0.0, 0.0, 0.2329], ["Ga", 0.1667, 0.3333, 0.2329], ["Ga", 0.3333, 0.6667, 0.2329], ["Ga", 0.3333, 0.1667, 0.2329], ["Ga", 0.5, 0.5, 0.2329], ["Ga", 0.6667, 0.8333, 0.2329], ["Ga", 0.5, 0.0, 0.2329], ["Ga", 0.6667, 0.3333, 0.2329], ["Ga", 0.8333, 0.6667, 0.2329], ["Ga", 0.8333, 0.1667, 0.2329], ["N", 0.1667, 0.6667, 0.2473], ["N", 0.3333, 1.0, 0.2473], ["N", 0.1667, 0.1667, 0.2473], ["N", 0.3333, 0.5, 0.2473], ["N", 0.5, 0.8333, 0.2473], ["N", 0.5, 0.3333, 0.2473], ["N", 0.6667, 0.6667, 0.2473], ["N", 0.8333, 1.0, 0.2473], ["N", 0.6667, 0.1667, 0.2473], ["N", 0.8333, 0.5, 0.2473], ["N", 0.0, 0.8333, 0.2473], ["N", 1.0, 0.3333, 0.2473], ["H", 0.3333, 1.0, 0.2701], ["H", 0.1667, 0.1667, 0.2701], ["H", 0.3333, 0.5, 0.2701], ["H", 0.5, 0.8333, 0.2701], ["H", 0.6667, 0.6667, 0.2701], ["H", 0.6667, 0.1667, 0.2701], ["H", 0.8333, 0.5, 0.2701], ["H", 0.0, 0.8333, 0.2701], ["H", 1.0, 0.3333, 0.2701], ["O", 0.5705, 0.7467, 0.904], ["Zr", 0.6694, 0.6782, 0.9314], ["O", 0.0232, 0.1807, 0.7819], ["O", 0.3167, 0.3556, 0.7824], ["Zr", 0.1884, 0.2009, 0.9297], ["O", 0.1509, 0.3207, 0.9598], ["O", 0.5359, 0.5019, 0.9568], ["Zr", 0.2454, 0.6415, 0.7621], ["O", 0.6861, 0.8596, 0.67], ["O", 0.1832, 0.7992, 0.6721], ["O", 0.8062, 0.261, 0.8438], ["O", 0.9968, 0.9901, 0.6707], ["Ti", 0.8425, 0.5024, 0.8943], ["O", 0.1027, 0.008, 0.9092], ["Zr", 0.4441, 0.5153, 0.8106], ["O", 0.5888, 0.5355, 0.7774], ["O", 0.6544, 0.3747, 0.7309], ["Zr", 0.2252, 0.582, 0.8551], ["O", 0.6433, 0.9771, 0.8354], ["O", 0.811, 0.1531, 0.6708], ["O", 0.6449, 0.3239, 0.9593], ["O", 0.1749, 0.5654, 0.9007], ["Zr", 0.4748, 0.3734, 0.7485], ["Zr", 0.9208, 0.4503, 0.8168], ["O", 0.8709, 0.5898, 0.7959], ["O", 0.4636, 0.2132, 0.7693], ["O", 0.3001, 0.8465, 0.9113], ["Zr", 0.9139, 0.6947, 0.7552], ["O", 0.2439, 0.0552, 0.7263], ["O", 0.0275, 0.1162, 0.8502], ["O", 0.9727, 0.8812, 0.7283], ["Zr", 0.9896, 0.341, 0.9378], ["O", 0.1828, 0.0699, 0.8033], ["O", 0.5238, 0.0024, 0.9597], ["O", 0.8175, 0.7938, 0.778], ["O", 0.6755, 0.3476, 0.669], ["Zr", 0.6266, 0.195, 0.755], ["O", 0.3277, 0.3674, 0.8443], ["O", 0.4635, 0.5752, 0.7283], ["O", 0.0444, 0.4602, 0.7787], ["O", 0.9788, 0.5125, 0.6713], ["Ti", 0.0021, 0.8556, 0.9384], ["O", 0.0374, 0.5221, 0.959], ["O", 0.8469, 0.5171, 0.8556], ["O", 0.0662, 0.1639, 0.7273], ["O", 0.5641, 0.0312, 0.7861], ["O", 0.5933, 0.7317, 0.8043], ["Zr", 0.4671, 0.8291, 0.8086], ["Ti", 0.6393, 0.8771, 0.8697], ["O", 0.0877, 0.8475, 0.7745], ["Zr", 0.8273, 0.8266, 0.6951], ["O", 0.655, 0.478, 0.9047], ["Zr", 0.968, 0.9265, 0.8705], ["Zr", 0.9263, 0.2156, 0.8704], ["O", 0.4575, 0.7587, 0.7627], ["O", 0.9904, 0.6572, 0.912], ["O", 0.3205, 0.701, 0.9561], ["O", 0.032, 0.0108, 0.9608], ["Zr", 0.7886, 0.4982, 0.6961], ["O", 0.8375, 0.7198, 0.9607], ["Zr", 0.7698, 0.693, 0.8189], ["Ti", 0.1391, 0.6217, 0.6952], ["O", 0.5229, 0.0433, 0.723], ["Zr", 0.624, 0.728, 0.7551], ["O", 0.8462, 0.1942, 0.9604], ["Zr", 0.6154, 0.1454, 0.8244], ["Ti", 0.3586, 0.4927, 0.6942], ["O", 0.5036, 0.213, 0.8493], ["Zr", 0.4856, 0.3617, 0.8707], ["Zr", 0.3338, 0.9591, 0.7001], ["O", 0.3603, 0.3436, 0.9073], ["O", 0.8237, 0.6679, 0.669], ["O", 0.7205, 0.894, 0.7253], ["O", 0.4921, 0.9713, 0.6702], ["O", 0.1185, 0.6583, 0.837], ["O", 0.3934, 0.9513, 0.8354], ["O", 0.8094, 0.2046, 0.7341], ["O", 0.1969, 0.3254, 0.6697], ["O", 0.1935, 0.9626, 0.8617], ["Zr", 0.1594, 0.2294, 0.8159], ["O", 0.8125, 0.0191, 0.8854], ["O", 0.3443, 0.2078, 0.9593], ["Zr", 0.1752, 0.871, 0.8192], ["O", 0.5474, 0.9714, 0.891], ["O", 0.5967, 0.5216, 0.8402], ["O", 0.283, 0.6097, 0.6726], ["O", 0.3469, 0.327, 0.7122], ["Zr", 0.1778, 0.1553, 0.6918], ["Zr", 0.6716, 0.0185, 0.6969], ["O", 0.968, 0.5909, 0.7241], ["O", 0.1287, 0.8148, 0.9582], ["O", 0.1584, 0.4858, 0.7243], ["O", 0.4344, 0.7282, 0.8527], ["O", 0.7424, 0.3028, 0.7935], ["O", 0.3103, 0.1013, 0.6696], ["O", 0.857, 0.7985, 0.9078], ["O", 0.4683, 0.1932, 0.9051], ["O", 0.9709, 0.8129, 0.8343], ["O", 0.0601, 0.2554, 0.9057], ["Ti", 0.5133, 0.3231, 0.9371], ["O", 0.7446, 0.6492, 0.7242], ["Zr", 0.1005, 0.0294, 0.7582], ["Zr", 0.3825, 0.011, 0.8802], ["Zr", 0.0062, 0.2966, 0.7474], ["O", 0.0748, 0.3837, 0.8408], ["O", 0.3078, 0.5893, 0.8064], ["O", 0.629, 0.805, 0.9589], ["O", 0.2718, 0.7935, 0.79], ["Ti", 0.1624, 0.6799, 0.9293], ["O", 0.7576, 0.8091, 0.8538], ["Zr", 0.4913, 0.8589, 0.9316], ["O", 0.2515, 0.7652, 0.7242], ["O", 0.4925, 0.5298, 0.6685], ["O", 0.877, 0.3544, 0.9011]]}, "structure_after_r2scan": {"lattice_angstrom": [[9.567, 5.524, 0.0], [-9.567, 5.524, 0.0], [0.0, 0.0, 44.604]], "sites_fractional": [["Ga", 0.9946, 0.4962, 0.6296], ["Ga", 0.1668, 0.8257, 0.6305], ["Ga", 0.9976, 0.9956, 0.6283], ["Ga", 0.1682, 0.3309, 0.6286], ["Ga", 0.3271, 0.6572, 0.6307], ["Ga", 0.333, 0.1559, 0.6287], ["Ga", 0.4986, 0.4989, 0.6282], ["Ga", 0.6658, 0.8318, 0.6289], ["Ga", 0.4983, 0.9927, 0.6289], ["Ga", 0.6647, 0.3295, 0.6288], ["Ga", 0.8319, 0.6632, 0.6273], ["Ga", 0.8306, 0.1629, 0.63], ["N", 0.1638, 0.66, 0.615], ["N", 0.3317, 0.9906, 0.6143], ["N", 0.1669, 0.1618, 0.615], ["N", 0.3313, 0.497, 0.6139], ["N", 0.4951, 0.8238, 0.6154], ["N", 0.4958, 0.3287, 0.6154], ["N", 0.6663, 0.6656, 0.6142], ["N", 0.8333, 0.9986, 0.6142], ["N", 0.6636, 0.1619, 0.6147], ["N", 0.8312, 0.4968, 0.6138], ["N", 0.0025, 0.8302, 0.6152], ["N", 0.9989, 0.3305, 0.6161], ["Ga", 0.1666, 0.666, 0.5713], ["Ga", 0.333, 0.9983, 0.5708], ["Ga", 0.1669, 0.1662, 0.5711], ["Ga", 0.333, 0.5003, 0.5707], ["Ga", 0.4989, 0.8315, 0.5714], ["Ga", 0.4994, 0.3328, 0.5712], ["Ga", 0.6666, 0.6669, 0.5707], ["Ga", 0.8334, 0.0002, 0.5708], ["Ga", 0.6663, 0.166, 0.5711], ["Ga", 0.8334, 0.4996, 0.5706], ["Ga", 0.0012, 0.8332, 0.5711], ["Ga", 0.9997, 0.3331, 0.5715], ["N", 0.0, 0.5, 0.5565], ["N", 0.1667, 0.8333, 0.5565], ["N", 0.0, 0.0, 0.5565], ["N", 0.1667, 0.3333, 0.5565], ["N", 0.3333, 0.6667, 0.5565], ["N", 0.3333, 0.1667, 0.5565], ["N", 0.5, 0.5, 0.5565], ["N", 0.6667, 0.8333, 0.5565], ["N", 0.5, 0.0, 0.5565], ["N", 0.6667, 0.3333, 0.5565], ["N", 0.8333, 0.6667, 0.5565], ["N", 0.8333, 0.1667, 0.5565], ["Ga", 0.0, 0.5, 0.5126], ["Ga", 0.1667, 0.8333, 0.5126], ["Ga", 0.0, 0.0, 0.5126], ["Ga", 0.1667, 0.3333, 0.5126], ["Ga", 0.3333, 0.6667, 0.5126], ["Ga", 0.3333, 0.1667, 0.5126], ["Ga", 0.5, 0.5, 0.5126], ["Ga", 0.6667, 0.8333, 0.5126], ["Ga", 0.5, 0.0, 0.5126], ["Ga", 0.6667, 0.3333, 0.5126], ["Ga", 0.8333, 0.6667, 0.5126], ["Ga", 0.8333, 0.1667, 0.5126], ["N", 0.1667, 0.6667, 0.4982], ["N", 0.3333, 1.0, 0.4982], ["N", 0.1667, 0.1667, 0.4982], ["N", 0.3333, 0.5, 0.4982], ["N", 0.5, 0.8333, 0.4982], ["N", 0.5, 0.3333, 0.4982], ["N", 0.6667, 0.6667, 0.4982], ["N", 0.8333, 1.0, 0.4982], ["N", 0.6667, 0.1667, 0.4982], ["N", 0.8333, 0.5, 0.4982], ["N", 0.0, 0.8333, 0.4982], ["N", 1.0, 0.3333, 0.4982], ["Ga", 0.1667, 0.6667, 0.4544], ["Ga", 0.3333, 1.0, 0.4544], ["Ga", 0.1667, 0.1667, 0.4544], ["Ga", 0.3333, 0.5, 0.4544], ["Ga", 0.5, 0.8333, 0.4544], ["Ga", 0.5, 0.3333, 0.4544], ["Ga", 0.6667, 0.6667, 0.4544], ["Ga", 0.8333, 1.0, 0.4544], ["Ga", 0.6667, 0.1667, 0.4544], ["Ga", 0.8333, 0.5, 0.4544], ["Ga", 0.0, 0.8333, 0.4544], ["Ga", 1.0, 0.3333, 0.4544], ["N", 0.0, 0.5, 0.44], ["N", 0.1667, 0.8333, 0.44], ["N", 0.0, 0.0, 0.44], ["N", 0.1667, 0.3333, 0.44], ["N", 0.3333, 0.6667, 0.44], ["N", 0.3333, 0.1667, 0.44], ["N", 0.5, 0.5, 0.44], ["N", 0.6667, 0.8333, 0.44], ["N", 0.5, 0.0, 0.44], ["N", 0.6667, 0.3333, 0.44], ["N", 0.8333, 0.6667, 0.44], ["N", 0.8333, 0.1667, 0.44], ["Ga", 0.0, 0.5, 0.3961], ["Ga", 0.1667, 0.8333, 0.3961], ["Ga", 0.0, 0.0, 0.3961], ["Ga", 0.1667, 0.3333, 0.3961], ["Ga", 0.3333, 0.6667, 0.3961], ["Ga", 0.3333, 0.1667, 0.3961], ["Ga", 0.5, 0.5, 0.3961], ["Ga", 0.6667, 0.8333, 0.3961], ["Ga", 0.5, 0.0, 0.3961], ["Ga", 0.6667, 0.3333, 0.3961], ["Ga", 0.8333, 0.6667, 0.3961], ["Ga", 0.8333, 0.1667, 0.3961], ["N", 0.1667, 0.6667, 0.3818], ["N", 0.3333, 1.0, 0.3818], ["N", 0.1667, 0.1667, 0.3818], ["N", 0.3333, 0.5, 0.3818], ["N", 0.5, 0.8333, 0.3818], ["N", 0.5, 0.3333, 0.3818], ["N", 0.6667, 0.6667, 0.3818], ["N", 0.8333, 1.0, 0.3818], ["N", 0.6667, 0.1667, 0.3818], ["N", 0.8333, 0.5, 0.3818], ["N", 0.0, 0.8333, 0.3818], ["N", 1.0, 0.3333, 0.3818], ["H", 0.3333, 1.0, 0.3589], ["H", 0.1667, 0.1667, 0.3589], ["H", 0.3333, 0.5, 0.3589], ["H", 0.5, 0.8333, 0.3589], ["H", 0.6667, 0.6667, 0.3589], ["H", 0.6667, 0.1667, 0.3589], ["H", 0.8333, 0.5, 0.3589], ["H", 0.0, 0.8333, 0.3589], ["H", 1.0, 0.3333, 0.3589], ["Ga", 0.0054, 0.5078, 0.0004], ["Ga", 0.1656, 0.8364, 0.9994], ["Ga", 0.0026, 0.0047, 0.0015], ["Ga", 0.1675, 0.3365, 0.0009], ["Ga", 0.3335, 0.6741, 0.9976], ["Ga", 0.3354, 0.173, 0.0006], ["Ga", 0.5046, 0.503, 0.9984], ["Ga", 0.6635, 0.834, 0.9997], ["Ga", 0.5041, 0.0053, 0.9997], ["Ga", 0.6679, 0.3352, 0.0003], ["Ga", 0.835, 0.6748, 0.001], ["Ga", 0.8331, 0.17, 0.0004], ["N", 0.17, 0.6733, 0.0145], ["N", 0.334, 0.0039, 0.0129], ["N", 0.1692, 0.1716, 0.0153], ["N", 0.3373, 0.5068, 0.012], ["N", 0.4989, 0.8356, 0.0144], ["N", 0.5024, 0.3379, 0.0148], ["N", 0.6661, 0.6691, 0.0147], ["N", 0.8324, 0.0013, 0.0136], ["N", 0.6683, 0.1708, 0.0151], ["N", 0.8358, 0.5055, 0.013], ["N", 0.0024, 0.838, 0.0155], ["N", 0.0019, 0.3389, 0.0149], ["Ga", 0.1678, 0.6678, 0.058], ["Ga", 0.3334, 0.0003, 0.0575], ["Ga", 0.1672, 0.1674, 0.0586], ["Ga", 0.3346, 0.5018, 0.0571], ["Ga", 0.4995, 0.8332, 0.0578], ["Ga", 0.5004, 0.3343, 0.0582], ["Ga", 0.6661, 0.6668, 0.0581], ["Ga", 0.8327, 0.9998, 0.0578], ["Ga", 0.6667, 0.167, 0.0583], ["Ga", 0.8337, 0.5007, 0.0577], ["Ga", 0.0007, 0.8338, 0.0586], ["Ga", 0.0002, 0.334, 0.0583], ["N", 0.0, 0.5, 0.0726], ["N", 0.1667, 0.8333, 0.0726], ["N", 0.0, 0.0, 0.0726], ["N", 0.1667, 0.3333, 0.0726], ["N", 0.3333, 0.6667, 0.0726], ["N", 0.3333, 0.1667, 0.0726], ["N", 0.5, 0.5, 0.0726], ["N", 0.6667, 0.8333, 0.0726], ["N", 0.5, 0.0, 0.0726], ["N", 0.6667, 0.3333, 0.0726], ["N", 0.8333, 0.6667, 0.0726], ["N", 0.8333, 0.1667, 0.0726], ["Ga", 0.0, 0.5, 0.1165], ["Ga", 0.1667, 0.8333, 0.1165], ["Ga", 0.0, 0.0, 0.1165], ["Ga", 0.1667, 0.3333, 0.1165], ["Ga", 0.3333, 0.6667, 0.1165], ["Ga", 0.3333, 0.1667, 0.1165], ["Ga", 0.5, 0.5, 0.1165], ["Ga", 0.6667, 0.8333, 0.1165], ["Ga", 0.5, 0.0, 0.1165], ["Ga", 0.6667, 0.3333, 0.1165], ["Ga", 0.8333, 0.6667, 0.1165], ["Ga", 0.8333, 0.1667, 0.1165], ["N", 0.1667, 0.6667, 0.1308], ["N", 0.3333, 1.0, 0.1308], ["N", 0.1667, 0.1667, 0.1308], ["N", 0.3333, 0.5, 0.1308], ["N", 0.5, 0.8333, 0.1308], ["N", 0.5, 0.3333, 0.1308], ["N", 0.6667, 0.6667, 0.1308], ["N", 0.8333, 1.0, 0.1308], ["N", 0.6667, 0.1667, 0.1308], ["N", 0.8333, 0.5, 0.1308], ["N", 0.0, 0.8333, 0.1308], ["N", 1.0, 0.3333, 0.1308], ["Ga", 0.1667, 0.6667, 0.1747], ["Ga", 0.3333, 1.0, 0.1747], ["Ga", 0.1667, 0.1667, 0.1747], ["Ga", 0.3333, 0.5, 0.1747], ["Ga", 0.5, 0.8333, 0.1747], ["Ga", 0.5, 0.3333, 0.1747], ["Ga", 0.6667, 0.6667, 0.1747], ["Ga", 0.8333, 1.0, 0.1747], ["Ga", 0.6667, 0.1667, 0.1747], ["Ga", 0.8333, 0.5, 0.1747], ["Ga", 0.0, 0.8333, 0.1747], ["Ga", 1.0, 0.3333, 0.1747], ["N", 0.0, 0.5, 0.189], ["N", 0.1667, 0.8333, 0.189], ["N", 0.0, 0.0, 0.189], ["N", 0.1667, 0.3333, 0.189], ["N", 0.3333, 0.6667, 0.189], ["N", 0.3333, 0.1667, 0.189], ["N", 0.5, 0.5, 0.189], ["N", 0.6667, 0.8333, 0.189], ["N", 0.5, 0.0, 0.189], ["N", 0.6667, 0.3333, 0.189], ["N", 0.8333, 0.6667, 0.189], ["N", 0.8333, 0.1667, 0.189], ["Ga", 0.0, 0.5, 0.2329], ["Ga", 0.1667, 0.8333, 0.2329], ["Ga", 0.0, 0.0, 0.2329], ["Ga", 0.1667, 0.3333, 0.2329], ["Ga", 0.3333, 0.6667, 0.2329], ["Ga", 0.3333, 0.1667, 0.2329], ["Ga", 0.5, 0.5, 0.2329], ["Ga", 0.6667, 0.8333, 0.2329], ["Ga", 0.5, 0.0, 0.2329], ["Ga", 0.6667, 0.3333, 0.2329], ["Ga", 0.8333, 0.6667, 0.2329], ["Ga", 0.8333, 0.1667, 0.2329], ["N", 0.1667, 0.6667, 0.2473], ["N", 0.3333, 1.0, 0.2473], ["N", 0.1667, 0.1667, 0.2473], ["N", 0.3333, 0.5, 0.2473], ["N", 0.5, 0.8333, 0.2473], ["N", 0.5, 0.3333, 0.2473], ["N", 0.6667, 0.6667, 0.2473], ["N", 0.8333, 1.0, 0.2473], ["N", 0.6667, 0.1667, 0.2473], ["N", 0.8333, 0.5, 0.2473], ["N", 0.0, 0.8333, 0.2473], ["N", 1.0, 0.3333, 0.2473], ["H", 0.3333, 1.0, 0.2701], ["H", 0.1667, 0.1667, 0.2701], ["H", 0.3333, 0.5, 0.2701], ["H", 0.5, 0.8333, 0.2701], ["H", 0.6667, 0.6667, 0.2701], ["H", 0.6667, 0.1667, 0.2701], ["H", 0.8333, 0.5, 0.2701], ["H", 0.0, 0.8333, 0.2701], ["H", 1.0, 0.3333, 0.2701], ["O", 0.5743, 0.7489, 0.9039], ["Zr", 0.6716, 0.6789, 0.9313], ["O", 0.0283, 0.1808, 0.7813], ["O", 0.3199, 0.3584, 0.7823], ["Zr", 0.1894, 0.2012, 0.9296], ["O", 0.1517, 0.3218, 0.9596], ["O", 0.5372, 0.5025, 0.9568], ["Zr", 0.2472, 0.6431, 0.762], ["O", 0.6876, 0.8614, 0.6699], ["O", 0.1849, 0.8015, 0.6721], ["O", 0.8096, 0.2619, 0.8433], ["O", 0.9987, 0.9927, 0.6704], ["Ti", 0.8447, 0.5034, 0.8944], ["O", 0.1052, 0.0083, 0.9091], ["Zr", 0.4467, 0.5189, 0.8106], ["O", 0.5909, 0.5381, 0.7775], ["O", 0.6571, 0.3785, 0.731], ["Zr", 0.2263, 0.5833, 0.8551], ["O", 0.6449, 0.9772, 0.8351], ["O", 0.8113, 0.1546, 0.6707], ["O", 0.6468, 0.3243, 0.9592], ["O", 0.1749, 0.5647, 0.9007], ["Zr", 0.4756, 0.3759, 0.7487], ["Zr", 0.9224, 0.4517, 0.8166], ["O", 0.8731, 0.591, 0.7955], ["O", 0.4648, 0.2147, 0.7687], ["O", 0.3013, 0.8463, 0.9109], ["Zr", 0.9166, 0.698, 0.7552], ["O", 0.2444, 0.0577, 0.726], ["O", 0.0284, 0.1156, 0.8496], ["O", 0.9751, 0.884, 0.7281], ["Zr", 0.9903, 0.3413, 0.9377], ["O", 0.1871, 0.0728, 0.8031], ["O", 0.5234, 0.0028, 0.9595], ["O", 0.819, 0.7953, 0.7778], ["O", 0.6751, 0.3533, 0.6689], ["Zr", 0.629, 0.1981, 0.755], ["O", 0.3306, 0.3685, 0.844], ["O", 0.4658, 0.5779, 0.7281], ["O", 0.0459, 0.4599, 0.7786], ["O", 0.9804, 0.5154, 0.6711], ["Ti", 0.0039, 0.8574, 0.9382], ["O", 0.0373, 0.5212, 0.9589], ["O", 0.8472, 0.5169, 0.8556], ["O", 0.0649, 0.1649, 0.7267], ["O", 0.5671, 0.0337, 0.7859], ["O", 0.5954, 0.7342, 0.8041], ["Zr", 0.4682, 0.8311, 0.8085], ["Ti", 0.6423, 0.8785, 0.8696], ["O", 0.0896, 0.8511, 0.7743], ["Zr", 0.8299, 0.8298, 0.6951], ["O", 0.6572, 0.4797, 0.9048], ["Zr", 0.9713, 0.927, 0.8702], ["Zr", 0.9291, 0.2164, 0.87], ["O", 0.4587, 0.7609, 0.7625], ["O", 0.9928, 0.6588, 0.9117], ["O", 0.322, 0.7016, 0.9559], ["O", 0.0336, 0.0127, 0.9606], ["Zr", 0.79, 0.5013, 0.6963], ["O", 0.8387, 0.7209, 0.9607], ["Zr", 0.7709, 0.6938, 0.8186], ["Ti", 0.1402, 0.6255, 0.695], ["O", 0.5249, 0.0474, 0.7228], ["Zr", 0.6254, 0.7308, 0.7551], ["O", 0.8473, 0.1933, 0.96], ["Zr", 0.6174, 0.1462, 0.8244], ["Ti", 0.3589, 0.4948, 0.6944], ["O", 0.5074, 0.2149, 0.8498], ["Zr", 0.4878, 0.3641, 0.8708], ["Zr", 0.3358, 0.9623, 0.7004], ["O", 0.3617, 0.3442, 0.9072], ["O", 0.8262, 0.6714, 0.6689], ["O", 0.7221, 0.8957, 0.7252], ["O", 0.4928, 0.9723, 0.6702], ["O", 0.1189, 0.6584, 0.8367], ["O", 0.3959, 0.9545, 0.835], ["O", 0.8112, 0.2064, 0.7341], ["O", 0.1983, 0.3265, 0.6695], ["O", 0.1936, 0.9605, 0.8617], ["Zr", 0.1627, 0.2311, 0.8158], ["O", 0.8141, 0.0205, 0.8853], ["O", 0.3455, 0.209, 0.9592], ["Zr", 0.1768, 0.8729, 0.8188], ["O", 0.5481, 0.9714, 0.8909], ["O", 0.5985, 0.5242, 0.8402], ["O", 0.2843, 0.612, 0.6724], ["O", 0.3468, 0.3296, 0.7124], ["Zr", 0.1792, 0.1572, 0.6918], ["Zr", 0.6724, 0.0202, 0.697], ["O", 0.9722, 0.5956, 0.7237], ["O", 0.1297, 0.8154, 0.9581], ["O", 0.1614, 0.4886, 0.7241], ["O", 0.4352, 0.7281, 0.8524], ["O", 0.7421, 0.3048, 0.7936], ["O", 0.3114, 0.1034, 0.6695], ["O", 0.8594, 0.7996, 0.9077], ["O", 0.468, 0.1933, 0.9052], ["O", 0.9726, 0.8144, 0.8336], ["O", 0.0604, 0.2543, 0.9057], ["Ti", 0.5151, 0.3233, 0.9371], ["O", 0.7476, 0.652, 0.724], ["Zr", 0.1013, 0.0329, 0.7584], ["Zr", 0.3846, 0.0124, 0.88], ["Zr", 0.0082, 0.2979, 0.7471], ["O", 0.078, 0.3851, 0.8408], ["O", 0.3094, 0.5911, 0.8061], ["O", 0.6301, 0.8056, 0.9587], ["O", 0.2724, 0.7947, 0.7898], ["Ti", 0.1649, 0.6813, 0.929], ["O", 0.7604, 0.811, 0.8535], ["Zr", 0.4936, 0.8601, 0.9316], ["O", 0.2539, 0.7682, 0.7241], ["O", 0.4923, 0.5314, 0.6684], ["O", 0.8781, 0.3553, 0.9008]]}, "definitions": "The barrier for holes is the channel's valence edge less the insulator's, and that for electrons is the insulator's conduction edge less the channel's. By our own rule, the glass's valence edge passes over one filled level for every 20 anions, which in oxides usually puts it 0.2 to 0.7 eV under the highest, and with nitrogen can put it further. Its conduction edge passes over up to as many empty levels that are spread over fewer than ten atoms.", "run_times": ["r²SCAN and HSE06 on the channel's crystal (4 atoms): 11 s on 16 vCPUs (Intel Xeon).", "melt, quench and vibrations of the glass with PET-MAD, 6 runs (105 atoms): 2,358 to 2,592 s each on 4 vCPUs (AMD EPYC).", "r²SCAN relaxation of the glass in the DFT code, 6 runs (105 atoms): 241 to 847 s each on 16 vCPUs (AMD EPYC, Intel Xeon).", "levels of the glass in the DFT code, once with HSE06 and twice with dielectric-dependent PBE0, 6 runs (105 atoms): 270 to 961 s each on 16 vCPUs (AMD EPYC, Intel Xeon).", "melt and quench of the insulator on the channel with PET-MAD, 10 runs (282 atoms): 714 to 2,606 s each on 16 vCPUs (AMD EPYC, Intel Xeon).", "r²SCAN relaxation of the stack in the DFT code, 10 runs (372 atoms): 401 to 894 s each on 16 vCPUs (AMD EPYC, Intel Xeon)."]}